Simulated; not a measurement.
{"property": "formation energy and charge levels of a defect in a 2D semiconductor or insulator", "host": "monolayer PtS₂ (1T)", "formula": "PtS2", "defect": "a vacancy on a site of S", "symbol": "v_S", "series": ["Atoms on a site of S, in monolayer PtS₂, with what is put in changing", "Monolayers with a vacancy on the site of an anion, with the host changing"], "method": "Plane-wave PAW DFT in our DFT code, on a free-standing monolayer that repeats only in its plane, with no symmetry and no vibrations. r²SCAN+rVV10 made 61 rough relaxations in a cell of 36 sites at one k-point, from different sites, remade bonds, random moves and net spins, and from the lowest neutral shapes among 120 relaxations in the learned potential PET-MAD and in another. r²SCAN+rVV10 relaxed the lowest few at each charge in the main cell of 75 sites at Γ, and HSE06, which has no dispersion here, relaxed the lowest few of those, and each charge's shape at the next. r²SCAN+rVV10 also tried HSE06's lowest. rev-vdW-DF2 relaxed only r²SCAN+rVV10's lowest, or failing that HSE06's. Each of these three functionals has its own lattice, which is held. Forces were brought under 0.025 eV/Å. The charges from −2 to +2 were tried. The screened hybrid is a single point on HSE06's structure. It is r²SCAN with a share of exact exchange that follows the sheet's calculated screening, from 7% at short range to 100% at long range. Spin–orbit coupling is only in the values that name it, which are single points with any moment along the normal. Each listed charge's lowest state in the main cell was tested by our DFT code's search for lower electronic states. A charged cell is corrected to a lone defect by our own form of the dielectric-slab correction (after Komsa and others, Phys. Rev. X 4, 031044), with r²SCAN+rVV10's static polarisabilities and the far atoms' potentials.", "lab_check_and_known_error": "This kind missed its lab check for levels, sites and ionisation energies, and passed it for the type of doping. The levels were measured by tunnelling in Mo and W dichalcogenides on substrates, while these sheets are free, and are themselves uncertain by 0.1 to 0.35 eV. With spin–orbit shifts added, HSE06's one-electron levels missed 21 measured depths by 0.30 eV on average (14% of the gap, against a mark of 10%), mostly by being shallower, and ordered 87% of clearly different pairs rightly. Its charge transition levels missed 12 by 0.29 eV (15%), the screened hybrid's by 0.27 (14%), and both ordered only 55% rightly. HSE06 had the measured type of doping in 24 of 26 cases, and the site, shape or spin in 10 of 14, some of them measured on thicker crystals, and two hosts' ionisation energies missed by 3% on average. Before doubtful measurements were set aside those were 25 of 29, 10 of 15 and, for three hosts, 6%. No formation energy was checked against a measurement. In r²SCAN+rVV10, and mostly in Mo and W dichalcogenides, a cell about twice as large moved formation energies and levels by 0.02 eV on average (under 1% of the mean energy or gap), though a shallow carrier's can move by 0.2. In that functional VASP repeated 49 formation energies to 0.02 eV on average (0.7% of their mean size), and 99 levels to under 0.01 eV (0.3% of the gap). In 59 cases from across this kind, a search with three times the starts found an HSE06 state that was over 0.1 eV lower (4% of a typical gap) at 10 of 195 charges, by up to 0.85 eV, though at none in a Mo or W dichalcogenide.", "definitions": "A defect counts as named while its guests stay near their sites and no other atom leaves its own by most of a bond. Other defects of the same atoms, such as swaps, weren't searched in full. Charge transition levels are thermodynamic, between the lowest shapes and spins found at each charge, and include the weakly screened energy of charging a sheet in vacuum. Of the band gaps, only the screened hybrid's and G₀W₀'s have that energy too, so a level just beyond another method's edge (a negative depth) can be inside a free sheet's gap. The screened hybrid's depths can be a few tenths of an eV too large, as its gap is mostly wider than G₀W₀'s and lacks spin–orbit coupling. A substrate or a dielectric would narrow the gap, and make donors and acceptors shallower. A carrier spreads over the cell if its mean weight on the outer half of the atoms is over 60% of that on all. A charge that is only such a carrier isn't counted, and a method that doesn't hold a charge has no value for its levels. A defect that is positive at mid-gap acts as a donor, and one that is negative as an acceptor, while a neutral one may still be a deep trap. There two charges are given where a level lies within 0.1 eV, and a neutral defect's spread carrier counts as given up. The screening length is 2π times the in-plane polarisability. One-electron levels are Kohn–Sham eigenvalues above that method's valence band, aligned by the far atoms with no charge correction. They're among the ten bands on either side of the last filled one, less those that spread over the cell. Without spin or spin–orbit coupling each holds two electrons. HSE06's solid reservoirs have r²SCAN+rVV10's cells, which are scaled to its own minimum unless they hold layers, chains or molecules. In a limit that is rich in one of the host's elements, the monolayer sets the other's, and no further compound is considered. A method in which the monolayer is unstable against its elements has no such limits. Heights count from the bent sheet, and nearest atoms are in Å from the defect's middle, with z along the normal. Moments are Hirshfeld's. A small v is a vacancy.", "notes": ["HSE06 suits metals poorly, so its formation energies that rest on metallic Pt are less sure, though the levels don't rest on that. In HSE06, r²SCAN+rVV10 and rev-vdW-DF2 that metal has a cohesion of about 4.9, 6.1 and 5.9 eV an atom.", "v_S(-2) has another spin within 0.05 eV in HSE06, so its spin is undecided.", "In HSE06 the level to the charge +2 lies well inside the valence band, and isn't listed."], "host_values": {"lattice_constants_Å": {"HSE06": [3.525], "r²SCAN+rVV10": [3.524], "rev-vdW-DF2": [3.551]}, "bonds_in_HSE06_Å": {"Pt–S": [2.38]}, "band_gap_eV": {"HSE06": 2.69, "screened hybrid": 3.16, "r²SCAN+rVV10": 2.06, "rev-vdW-DF2": 1.76, "r²SCAN+rVV10 with spin–orbit coupling": 2.02, "G₀W₀ from r²SCAN, on HSE06's structure": 3.03}, "valence_band_from_the_vacuum_eV": {"HSE06": -7.02, "screened hybrid": -7.26, "r²SCAN+rVV10": -6.68, "rev-vdW-DF2": -6.56, "r²SCAN+rVV10 with spin–orbit coupling": -6.6}, "static_screening_length_in_r²SCAN+rVV10_Å": 37.1, "carriers_trapped_by_the_perfect_sheet": {"about": "In the same cells and methods, the sheet with no defect was searched for a pair of holes or of electrons that traps itself, from joined atoms and broken bonds, and in HSE06 for a single carrier, from a few distortions. A positive depth means that they are lower trapped than in the band, and a negative one that the state is metastable. No barrier to trapping was calculated, and none of this was checked against a measurement.", "states": [{"carriers": "an electron", "structure_in_HSE06": "No bond is made or broken. The largest moment is 0.37 μB, on Pt.", "transition": "(0/-1)", "below_the_conduction_band_eV": {"HSE06": -0.29, "screened hybrid": 0.0}}, {"carriers": "a hole", "structure_in_HSE06": "No bond is made or broken. The largest moment is 0.27 μB, on S.", "transition": "(+1/0)", "above_the_valence_band_eV": {"HSE06": -0.38}}]}, "formation_energy_eV_per_formula_unit": {"HSE06": -1.43, "r²SCAN+rVV10": -1.1, "rev-vdW-DF2": -0.99}}, "formation_energy_when_neutral_eV": {"from α-S": {"HSE06": 2.02, "r²SCAN+rVV10": 2.02, "rev-vdW-DF2": 1.84}, "Pt-rich": {"HSE06": 1.3, "r²SCAN+rVV10": 1.47, "rev-vdW-DF2": 1.34}, "S-rich": {"HSE06": 2.02, "r²SCAN+rVV10": 2.02, "rev-vdW-DF2": 1.84}}, "charge_with_the_Fermi_level_at_mid_gap": {"HSE06": "0", "screened hybrid": "0", "r²SCAN+rVV10": "0", "rev-vdW-DF2": "0"}, "charges_stable_within_the_gap": {"HSE06": [1, 0, -1], "screened hybrid": [1, 0, -1]}, "charge_transition_levels": [{"transition": "(+1/0)", "from_the_vacuum_eV": {"HSE06": -6.48, "screened hybrid": -6.52, "r²SCAN+rVV10": -6.51, "rev-vdW-DF2": -6.52, "r²SCAN+rVV10 with spin–orbit coupling": -6.5}, "above_the_valence_band_eV": {"HSE06": 0.54, "screened hybrid": 0.74, "r²SCAN+rVV10": 0.17, "rev-vdW-DF2": 0.05, "r²SCAN+rVV10 with spin–orbit coupling": 0.1}, "below_the_conduction_band_eV": {"HSE06": 2.15, "screened hybrid": 2.42, "r²SCAN+rVV10": 1.9, "rev-vdW-DF2": 1.71, "r²SCAN+rVV10 with spin–orbit coupling": 1.91}}, {"transition": "(0/-1)", "from_the_vacuum_eV": {"HSE06": -4.92, "screened hybrid": -4.91, "r²SCAN+rVV10": -4.8, "rev-vdW-DF2": -4.79, "r²SCAN+rVV10 with spin–orbit coupling": -4.79}, "above_the_valence_band_eV": {"HSE06": 2.1, "screened hybrid": 2.35, "r²SCAN+rVV10": 1.88, "rev-vdW-DF2": 1.77, "r²SCAN+rVV10 with spin–orbit coupling": 1.81}, "below_the_conduction_band_eV": {"HSE06": 0.59, "screened hybrid": 0.81, "r²SCAN+rVV10": 0.19, "rev-vdW-DF2": -0.01, "r²SCAN+rVV10 with spin–orbit coupling": 0.21}}, {"transition": "(-1/-2)", "from_the_vacuum_eV": {"HSE06": -3.93, "screened hybrid": -3.95, "r²SCAN+rVV10": -3.92, "rev-vdW-DF2": -3.95, "r²SCAN+rVV10 with spin–orbit coupling": -3.87}, "above_the_valence_band_eV": {"HSE06": 3.09, "screened hybrid": 3.31, "r²SCAN+rVV10": 2.76, "rev-vdW-DF2": 2.61, "r²SCAN+rVV10 with spin–orbit coupling": 2.73}, "below_the_conduction_band_eV": {"HSE06": -0.4, "screened hybrid": -0.15, "r²SCAN+rVV10": -0.7, "rev-vdW-DF2": -0.85, "r²SCAN+rVV10 with spin–orbit coupling": -0.72}, "notes_on_the_results": {"caution": ["In HSE06 and the screened hybrid the perfect sheet's own level for trapped electrons is deeper than this one or within 0.2 eV of it, so in this step the defect holds them little better, if at all."]}}], "agreement_of_the_methods": "HSE06, r²SCAN+rVV10 and rev-vdW-DF2 agree on the sign of the formation energy from the elements, and span 0.18 eV, or 9% of the largest. HSE06, screened hybrid, r²SCAN+rVV10 and rev-vdW-DF2 agree on its charge at mid-gap. From the vacuum, the 4 functionals' (+1/0) levels span 0.04 eV, or 1% of HSE06's gap. From the vacuum, the 4 functionals' (0/-1) levels span 0.13 eV, or 5% of HSE06's gap. From the vacuum, the 4 functionals' (-1/-2) levels span 0.03 eV, or 1% of HSE06's gap.", "states": [{"charge": 1, "method": "HSE06", "net_spin_μB": 1, "structure": "A site of S is empty, and around it Pt–Pt is 3.48 Å, against 3.53 Å in the perfect sheet.", "largest_moments_μB": ["S 0.12", "S 0.12", "S 0.12", "Pt 0.10", "Pt 0.10", "Pt 0.10"], "one_electron_levels_in_the_gap_eV": {"HSE06": ["0.47: up, filled, 65% on S, 35% on Pt", "1.90 (×2): up, empty, 52% on S, 48% on Pt", "1.09: down, empty, 61% on S, 39% on Pt", "2.28 (×2): down, empty, 54% on S, 46% on Pt"], "r²SCAN+rVV10 with spin–orbit coupling": ["0.25: filled", "0.50: empty", "1.22: empty", "1.40: empty", "1.44: empty", "1.62: empty"]}, "charge_correction_eV": 0.78, "nearest_atoms": ["Pt 0.00 -2.01 -0.06", "Pt -1.74 1.00 -0.06", "Pt 1.74 1.00 -0.06", "S -1.75 -1.01 -1.26", "S 1.75 -1.01 -1.26", "S 0.00 2.03 -1.26", "S 1.73 3.01 1.20", "S -1.74 -3.01 1.20", "S -1.74 3.01 1.20", "S 1.74 -3.01 1.20", "S 3.47 0.00 1.20", "S -3.47 0.00 1.20"]}, {"charge": 0, "method": "HSE06", "net_spin_μB": 0, "structure": "A site of S is empty, and around it Pt–Pt is 3.40 Å, against 3.53 Å in the perfect sheet.", "one_electron_levels_in_the_gap_eV": {"HSE06": ["0.76: filled, 62% on S, 38% on Pt", "2.25 (×2): empty, 53% on S, 47% on Pt"], "r²SCAN+rVV10 with spin–orbit coupling": ["0.08 (×2): filled", "0.49 (×2): filled", "1.52 (×2): empty", "1.70 (×2): empty"]}, "nearest_atoms": ["Pt 1.70 0.98 -0.10", "Pt 0.00 -1.96 -0.10", "Pt -1.70 0.98 -0.10", "S 1.75 -1.01 -1.31", "S 0.00 2.02 -1.31", "S -1.75 -1.01 -1.31", "S -1.72 3.00 1.18", "S 1.74 -2.99 1.18", "S 1.72 3.00 1.18", "S 3.45 -0.01 1.18", "S -1.74 -2.99 1.18", "S -3.45 -0.01 1.18"]}, {"charge": -1, "method": "HSE06", "net_spin_μB": 1, "structure": "A site of S is empty, and around it Pt–Pt is 3.46 (×2) and 3.50 Å, against 3.53 Å in the perfect sheet.", "largest_moments_μB": ["Pt 0.37", "Pt 0.37", "S 0.32", "S 0.32", "Pt -0.28", "S -0.25"], "one_electron_levels_in_the_gap_eV": {"HSE06": ["0.04: up, filled, 76% on S, 24% on Pt", "0.08: up, filled, 73% on S, 27% on Pt", "0.11: up, filled, 62% on S, 38% on Pt", "0.53: up, filled, 66% on S, 34% on Pt", "1.19: up, filled, 55% on S, 45% on Pt", "2.45: up, empty, 52% on S, 48% on Pt", "0.02: down, filled, 72% on S, 28% on Pt", "0.09 (×2): down, filled, 75% on S, 25% on Pt", "0.14: down, filled, 59% on S, 41% on Pt", "0.88: down, filled, 60% on S, 40% on Pt", "2.31: down, empty, 53% on S, 47% on Pt"], "r²SCAN+rVV10 with spin–orbit coupling": ["0.06 (×2): filled", "0.11 (×2): filled", "0.25 (×2): filled", "0.54: filled", "0.75: filled", "1.24: filled", "1.68: empty", "1.74: empty", "1.95: empty"]}, "charge_correction_eV": 0.8, "nearest_atoms": ["Pt 1.74 1.00 -0.05", "Pt -1.73 1.02 -0.06", "Pt 0.02 -2.01 -0.06", "S -1.72 -0.99 -1.24", "S 1.75 -1.00 -1.24", "S 0.01 2.02 -1.24", "S -1.73 -3.02 1.17", "S -3.48 0.02 1.17", "S 3.48 -0.01 1.20", "S 1.73 3.02 1.20", "S -1.76 3.03 1.17", "S 1.75 -3.04 1.17"], "next_states_found": [{"higher_by_eV": {"HSE06": 0.29}, "net_spin_μB": 3, "structure": "A site of S is empty, and around it Pt–Pt is 3.53 Å, against 3.53 Å in the perfect sheet."}]}, {"charge": -2, "method": "HSE06", "net_spin_μB": 2, "structure": "A site of S is empty, and around it Pt–Pt is 3.45 Å, against 3.53 Å in the perfect sheet.", "largest_moments_μB": ["Pt 0.32", "Pt 0.32", "Pt 0.32", "S 0.26", "S 0.26", "S 0.26"], "one_electron_levels_in_the_gap_eV": {"HSE06": ["0.04 (×2): up, filled, 70% on S, 30% on Pt", "0.10: up, filled, 68% on S, 32% on Pt", "0.16 (×2): up, filled, 75% on S, 25% on Pt", "0.25: up, filled, 57% on S, 43% on Pt", "0.59: up, filled, 66% on S, 34% on Pt", "1.33 (×2): up, filled, 56% on S, 44% on Pt", "0.08 (×2): down, filled, 68% on S, 32% on Pt", "0.16: down, filled, 66% on S, 34% on Pt", "0.21 (×2): down, filled, 74% on S, 26% on Pt", "0.30: down, filled, 56% on S, 44% on Pt", "1.42: down, filled, 59% on S, 41% on Pt", "2.62 (×2): down, empty, 52% on S, 48% on Pt"], "r²SCAN+rVV10 with spin–orbit coupling": ["0.06 (×2): filled", "0.08: filled", "0.16: filled", "0.20: filled", "0.24 (×2): filled", "0.40 (×2): filled", "0.64: filled", "1.05: filled", "1.29: filled", "1.42: filled", "1.90: empty"]}, "charge_correction_eV": 3.2, "nearest_atoms": ["Pt 0.00 -1.99 -0.06", "Pt -1.73 1.00 -0.06", "Pt 1.73 1.00 -0.06", "S 1.73 -1.00 -1.24", "S 0.00 2.00 -1.24", "S -1.73 -1.00 -1.24", "S -1.75 3.02 1.16", "S 1.74 -3.03 1.16", "S 3.49 0.01 1.16", "S 1.75 3.02 1.16", "S -1.74 -3.03 1.16", "S -3.49 0.01 1.16"], "next_states_found": [{"higher_by_eV": {"HSE06": 0.04}, "net_spin_μB": 0, "structure": "A site of S is empty, and around it Pt–Pt is 3.44 (×2) and 3.49 Å, against 3.53 Å in the perfect sheet. Of the host's atoms, these have drawn apart: Pt–S from 2.38 to 2.99 Å. Its moments are opposed (a broken-symmetry state), so this isn't a true gap between multiplets."}, {"higher_by_eV": {"HSE06": 0.32}, "net_spin_μB": 0, "structure": "A site of S is empty, and around it Pt–Pt is 3.39 (×2) and 3.42 Å, against 3.53 Å in the perfect sheet. Of the host's atoms, these have drawn apart: Pt–S from 2.38 to 2.88 Å and Pt–S from 2.38 to 2.89 Å."}]}], "run_times": ["r²SCAN+rVV10 single point in our DFT code (36 atoms): 13 s on 4 vCPUs (AMD EPYC).", "r²SCAN+rVV10 rough relaxations of the search, up to eight in turn, in our DFT code, 16 runs (35 atoms): 22 to 552 s each on 4 vCPUs (AMD EPYC, Intel Xeon).", "relaxations with a learned potential, and not DFT (35 atoms): 3 s on one shared H100.", "relaxations with the learned potential PET-MAD, and not DFT (35 atoms): 45 s on 16 vCPUs (Intel Xeon).", "r²SCAN+rVV10 single point in our DFT code, 7 runs (74 to 75 atoms): 23 to 79 s each on 16 vCPUs (AMD EPYC).", "r²SCAN+rVV10 relaxation in our DFT code, 8 runs (74 atoms): 47 to 96 s each on 16 vCPUs (AMD EPYC, Intel Xeon).", "HSE06 single point in our DFT code (75 atoms): 12 s on one H200.", "HSE06 relaxation in our DFT code, 11 runs (74 atoms): 9 to 20 s each on one H200.", "HSE06 search for a lower electronic state in our DFT code, 5 runs (74 atoms): 17 to 29 s each on one H200.", "r²SCAN+rVV10 search for a lower electronic state in our DFT code, 6 runs (74 atoms): 143 to 475 s each on 16 vCPUs (AMD EPYC).", "screened hybrid single point in our DFT code (75 atoms): 20 s on one H200.", "screened hybrid single point with a search for a lower electronic state in our DFT code, 5 runs (74 atoms): 29 to 62 s each on one H200.", "rev-vdW-DF2 single point in our DFT code (75 atoms): 12 s on 16 vCPUs (AMD EPYC).", "rev-vdW-DF2 relaxation with a search for a lower electronic state in our DFT code, 5 runs (74 atoms): 33 to 111 s each on 16 vCPUs (AMD EPYC).", "r²SCAN+rVV10 spin–orbit single point in our DFT code (75 atoms): 12 s on one H200.", "r²SCAN+rVV10 spin–orbit single point with a search for a lower electronic state in our DFT code, 4 runs (74 atoms): 12 to 30 s each on one H200.", "r²SCAN+rVV10 spin–orbit single point with a search for a lower electronic state in our DFT code (74 atoms): 22 s on one H100.", "HSE06 search for a lower electronic state in our DFT code (74 atoms): 845 s on 16 vCPUs (Intel Xeon)."]}